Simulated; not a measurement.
{"formula": "FePd2Ag", "space_group": "P4/mmm", "property": "optical response and colour of a metal", "method": {"name": "r²SCAN", "program": "dft", "known_error": "In our tests on 21 metals, its reflectance near 633 nm missed the measured one by 4 percentage points in the median, but by 19 to 28 in copper, TiN and AuAl₂, and in an earlier test by 38 in VN."}, "notes": ["The spectrum is that of independent particles, without local fields or spin–orbit coupling. The free electrons' damping isn't calculated, but taken as 0.1 eV. The transitions between bands are smeared by 0.1 eV, and their lifetimes, which would smooth peaks and dips, are left out.", "A reflectance is a flat surface's at normal incidence, and the colour is that of its mirror reflection in daylight. They and ε are means over polarisations. The film is free-standing and has that mean ε, and the sunlight is AM1.5G. The sphere is far smaller than the wavelength, and a value for a range is a mean over photon energy. The dip is the lowest clear local minimum from 390 to 750 nm, and its place is only rough.", "r²SCAN puts the filled d bands of Ag too high, so any transitions from them begin too low, in a true metal by some tenths of an eV. These are the figures of the magnetic order that is given, and can change much with that order. The plasma energy and colour can be far off if the moments are false.", "The lowest plasmon is taken as the first energy at which ε₁ rises through zero with an ε₂ under 2, or under 5 if that zero is sharp.", "The remaining notes are on the crystal's structure and ground state.", "r²SCAN can give a metal moments that are too large, or that the real one lacks, and can choose the wrong order."], "values": {"unscreened_plasma_energy_of_free_electrons_eV": 6.01, "least_unscreened_plasma_energy_over_polarisations_eV": 5.75, "polarisation_of_plasmon_and_onset": "along c", "lowest_plasmon_eV": null, "interband_onset_eV": null, "reflectance_percent": {"450 nm": 61, "550 nm": 59, "633 nm": 54, "650 nm": 54}, "permittivity_at_633_nm": {"ε1": -0.01, "ε2": 22}, "dip_in_reflectance": {"wavelength_nm": 660, "reflectance_percent": 54}, "interband_ε2": {"0.5 eV": 42, "0.75 eV": 34, "1 eV": 24, "1.25 eV": 22, "1.5 eV": 19, "2 eV": 22, "3 eV": 13, "5 eV": 4.2}, "plasmonic_quality_−ε1/ε2_at_633_nm": 0.0, "colour_CIELAB": {"L*": 81, "a*": -2, "b*": -3, "C*": 3}, "sunlight_absorbed_by_an_opaque_piece_percent": 35, "daylight_through_a_10_nm_film_percent": 20, "width_of_hyperbolic_range_eV": 0.0, "absorption_of_a_small_sphere_in_water_um2_per_um3": {"400 to 700 nm": 14, "700 to 1350 nm": 5.8}, "mean_interband_ε2_from_800_to_2500_nm": 28}, "structure": {"cell": {"a": 2.907, "c": 7.122}, "sites": [["Fe", "1a", 0, 0, 0], ["Pd", "2h", 0.5, 0.5, 0.2223], ["Ag", "1b", 0, 0, 0.5]], "relaxed_in": "r²SCAN", "starting_structure": "a calculated one from the Alexandria database"}, "ground_state": {"method": "r²SCAN", "program": "dft", "energy_above_hull_meV_per_atom": 0, "magnetic_order": "ferromagnetic"}, "notes_on_the_results": {"notes": ["The free electrons' plasma energy is 6.01 eV (5.8 across c and 6.5 along c). The plasmon is given for light polarised along c, where the crystal conducts best. That polarisation's ε₁ first rises through zero at 1.96 eV, but with an ε₂ of 14 that is too damped to count as a plasmon. That polarisation has no plasmon up to 24 eV.", "For light polarised along c, the ε₂ of the transitions between bands is already over 1 at 0.3 eV, the lowest energy that is looked at, so no onset is given.", "At 633 nm, depending on the polarisation, it reflects 57% across c and 48% along c, a contrast of 10 points by the unrounded values.", "The absorption of a small sphere of it in water has no strong, clear peak between 0.5 and 5 eV, but rises to 123 μm² per μm³ by 5 eV. The sphere's plasmon needs ε₁ near −3.5 and a small ε₂.", "From 1.89 eV to 2.36 eV, ε₁ is negative for one polarisation and positive for another. But to count as hyperbolic it has to be larger in size than ε₂ in both, and no such range is 0.05 eV wide. Within that stretch it comes nearest at 2.16 eV, where ε is −5.3 + 26i across c and 1.4 + 17i along c."]}, "run_times": {"this_property": ["r²SCAN single point with independent-particle optics (4 atoms, 4,096 k-points, 74 bands, k·p interpolation between the k-points, spin-polarised): 3.2 min on 4 vCPUs (AMD EPYC)."]}}